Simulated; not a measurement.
{"formula": "Rb2RuBr4Cl2", "space_group": "C2/m", "property": "band gap", "method": {"name": "HSE06, without phonons or spin–orbit coupling", "program": "dft", "known_error": "In our one test on a magnet of a 4d or 5d metal HSE06's gap was about 2 eV wider than the measured one, and in 44 magnetic insulators of 3d metals it missed by 0.7 eV on average."}, "notes": ["Whether the gap is direct is judged in the zone of the magnetic cell, which is twice as large as the crystal's primitive cell and folds its bands.", "The remaining notes are on the crystal's structure and ground state.", "r²SCAN+rVV10 can choose the wrong magnetic order, or give one to a crystal that really has none."], "caution": "The crystal's structure or ground state is in some doubt; see the notes after the results.", "structure": {"cell": {"a": 12.235, "b": 7.247, "c": 6.101, "beta": 100.61}, "sites": [["Rb", "4i", 0.3515, 0, 0.2254], ["Ru", "2a", 0, 0, 0], ["Br", "8j", 0.104, 0.2454, 0.2464], ["Cl", "4i", 0.1363, 0, 0.7876]], "relaxed_in": "r²SCAN+rVV10", "starting_structure": "a calculated one from the Alexandria database"}, "values": {"band_gap_eV": 1.73, "gap_type": "indirect", "least_direct_gap_eV": 1.77}, "ground_state": {"method": "r²SCAN+rVV10", "program": "dft", "energy_above_hull_meV_per_atom": 33, "band_gap_eV": 0.45, "magnetic_order": "antiferromagnetic"}, "notes_on_the_results": {"notes": ["The remaining notes are on the crystal's structure and ground state.", "The ground state leaves out spin–orbit coupling, which is strong on Ru, and can change or remove the moments, and with them the order and any gap."]}, "run_times": {"this_property": ["HSE06 single point with band energies (18 atoms, 18 k-points, bands at 8 k-points, spin-polarised): 66 s on 16 vCPUs (Intel Xeon)."]}}